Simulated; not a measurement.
{"formula": "MgMoFe4", "space_group": "F-43m", "property": "magnetic moments under pressure", "method": {"name": "r²SCAN, from cells of slightly less and more volume with the shape and atoms relaxed, at 0 K", "program": "dft", "known_error": "In our tests of r²SCAN on three strongly magnetic metals, the net moment's fall with pressure was within 12% of the measured one in two of them, but three times too small in YFe₂, and in 29 crystals whose d ln m/d ln V was 1 or more, another meta-GGA found no magnetic order in half, and typically differed by a factor of two in the rest."}, "notes": ["The remaining notes are on the crystal's structure and ground state.", "r²SCAN puts the magnetic metals Cr, Fe and Co too low in energy beside many of their compounds, so one that has been made can seem unstable, most of all where that element is among its competing phases.", "r²SCAN can give a metal moments that are too large, or that the real one lacks, and can choose the wrong order."], "values": {"log_moment_slope_with_log_volume": 1.32, "hydrostatic_bulk_modulus_GPa": 136}, "structure": {"cell": {"a": 6.827}, "sites": [["Mg", "4a", 0, 0, 0], ["Mo", "4c", 0.25, 0.25, 0.25], ["Fe", "16e", 0.6256, 0.6256, 0.6256]], "relaxed_in": "r²SCAN", "starting_structure": "a calculated one from the Alexandria database"}, "ground_state": {"method": "r²SCAN", "program": "dft", "energy_above_hull_meV_per_atom": 178, "magnetic_order": "ferrimagnetic"}, "notes_on_the_results": {"notes": ["With 2% less and more volume (steps of 0.02 in ln V), and the shape and atoms relaxed, in the same magnetic order, the pressure changes by +2.83 and −2.61 GPa, which is a bulk modulus of 136 GPa.", "The integral of the spin density's size, which is 2.04 μB per atom, changes by −2.70% when squeezed and by +2.58% when stretched, so d ln m/d ln V is 1.32. The net moment changes by −0.114 and +0.091 μB per formula unit."]}, "run_times": {"this_property": ["r²SCAN relaxation in a fixed cell, 3 runs (6 atoms, 10×10×10 k-mesh, spin-polarised, 3 steps): 9 to 19 s each on 16 vCPUs, summing to 42 s."]}}